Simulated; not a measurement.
{"formula": "Rb2U3RuO12", "space_group": "R-3m", "property": "magnetic ground state among collinear orders", "method": {"name": "r²SCAN", "program": "dft", "known_error": "On insulators without a U in our tests, it told rightly whether a magnet has a net moment or is an antiferromagnet in 124 of 135, missed measured ordered moments by 0.4 μB on average, and gave an order to 9 of 22 that really have none. Its competing phases and elements may have used any of our builds. Put on one zero, their energies agreed within 0.13 meV per atom in nine of ten, but about one magnetic run in fifty ended in another state."}, "notes": ["The moments are spins alone, and a site's is that within a sphere whose radius is about 0.4 of its atom's shortest bond. That holds only a third to three quarters of a 4d or 5d ion's spin.", "A label such as O1 counts that element's sites, in the structure's order.", "The values with spin–orbit coupling rest on a further run, with no atom moved and the spins started along c. All the others leave it out.", "The magnetic orders were compared without spin–orbit coupling, which is strong on Ru, and can change which is lowest."], "caution": "Some of these results are doubtful; see the notes after them.", "values": {"magnetic_order": "antiferromagnetic", "kind_of_order_is_decided_in_this_method": true, "net_moment_μB_per_formula_unit": 0.0, "site_moments_μB": {"U": [0.08, -0.08, 0.0], "Ru": [1.05, -1.05], "O1": [0.12, -0.12, 0.0]}, "with_spin_orbit": {"sizes_of_spin_moments_μB": {"Ru": 1.05}}, "without_it_on_the_same_k_points": {"sizes_of_spin_moments_μB": {"Ru": 1.05}}, "list_of_orders_from_another_structure_or_filling": [{"order": "spins opposed in 1/3 of the Ru–Ru pairs at 7.52 Å", "energy_meV_per_magnetic_atom": -27}, {"order": "the ground state's order (spins opposed in 2/3 of the Ru–Ru pairs at 7.52 Å)", "energy_meV_per_magnetic_atom": -20}, {"order": "spins opposed in all of the Ru–Ru pairs at 7.52 Å", "energy_meV_per_magnetic_atom": -7.1}, {"order": "parallel spins", "energy_meV_per_magnetic_atom": 0}]}, "structure": {"cell": {"a": 7.865, "c": 17.961}, "sites": [["Rb", "6c", 0, 0, 0.3669], ["U", "9d", 0.5, 0, 0.5], ["Ru", "3a", 0, 0, 0], ["O", "18h", 0.1198, 0.8802, 0.9391], ["O", "18h", 0.1274, 0.8726, 0.1955]], "relaxed_in": "r²SCAN", "starting_structure": "a calculated one from the Alexandria database"}, "ground_state": {"method": "r²SCAN", "program": "dft", "energy_above_hull_meV_per_atom": 58}, "notes_on_the_results": {"notes": ["By their coarse meshes of k-points, the list's energies can be several meV off.", "Spins are opposed in 2/3 of the Ru–Ru pairs at 7.51 Å and in 2/3 at 7.86 Å. The spins form alternating (012) layers, 5.4 Å apart. With its spins parallel, the net moment is 2.00 μB per formula unit, which counts the spin outside the spheres too.", "This is the lowest state found from seven collinear starts. The list's distances and energies, per Ru, are from rougher runs with fewer k-points, on the structure to which parallel spins first relaxed. With the two compared states relaxed and with the full k-points, this state lies 2.0 meV per Ru below parallel spins. The order that is lowest in the list ends 1.1 meV per Ru above this one. The list leaves out the state without moments, which lies at +554. In the list, the states at −27 and 0 are metals.", "Parallel spins gain 108 meV per Ru on leaving the crystal's symmetry, under which the electrons share a degenerate level's orbitals equally. That comes from filling some of those orbitals rather than others, together with the distortion, and mostly from the filling if the atoms hardly move. The comparison of the orders allows for it.", "In its magnetic order, a distortion strains the crystal by up to 0.4% and shifts atoms by up to 0.07 Å, which is averaged out in the structure that is given. Before that averaging, Ru has 6 O (2 at 1.90 and 4 at 2.00 Å).", "The list is from before parallel spins gained 108 meV per Ru, so its differences hold much of that gain, and aren't couplings of the spins.", "The ground state's band edges weren't searched for again with spin–orbit coupling, so its gap with that may be too wide.", "Without a U, the gap in r²SCAN of a compound with moments on an open d shell can be several times too narrow."]}}